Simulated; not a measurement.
{"formula": "RbPaS3", "space_group": "Pm-3m", "property": "point defect", "of": {"defect": "Cl on S's site"}, "method": {"name": "HSE06 supercell at one k-point, with the atoms held where r²SCAN+rVV10 left them after a search in PBEsol, and corrected for its size", "program": "VASP 6.6.1, with our DFT code for the band gap and the permittivities, and pydefect 0.10.1 for the correction"}, "notes": ["Charges from +1 to −1 were calculated, in a supercell of 50 atoms whose images lie 11.7 Å apart. There, at one mean-value k-point, away from Γ, VASP relaxed nine defect structures with PBEsol, and then, with r²SCAN+rVV10, the best at each charge that the defect held. A relaxation stops, often at its first step in the second functional, once it is predicted to gain under 4 meV more in the first or 8 meV in the second, and that gain is counted. One that runs out of steps may have up to 50 meV left. The size correction (after Kumagai and Oba) uses a static permittivity of 26.", "Only the nearest neighbours are listed, so longer bonds may be left out.", "The remaining notes are on the crystal's structure and ground state.", "Few compounds of Pa have been made, so a missing competing phase is likelier than usual.", "The gap in r²SCAN+rVV10 is typically 20 to 30% too narrow, by our tests.", "With spin–orbit coupling a gap in r²SCAN+rVV10 is usually too narrow, so it needn't be nearer the real one than the gap without."], "structure": {"cell": {"a": 5.238}, "sites": [["Rb", "1a", 0, 0, 0], ["Pa", "1b", 0.5, 0.5, 0.5], ["S", "3c", 0, 0.5, 0.5]], "relaxed_in": "r²SCAN+rVV10", "starting_structure": "a calculated one from the Open Quantum Materials Database"}, "values": {"host_band_gap_eV": 2.12, "stable_charges": [1, 0], "transition_levels": [{"charges": "+1/0", "above_valence_band_eV": 1.46, "below_conduction_band_eV": 0.66}]}, "ground_state": {"method": "r²SCAN+rVV10", "program": "our DFT code", "energy_above_hull_meV_per_atom": 0, "magnetic_order": "none"}, "notes_on_the_results": {"notes": ["VASP then ran HSE06 on three of the defect's structures and on the perfect cell, with the atoms held. Those are the states that were stable in r²SCAN or might become so, and the hybrid hasn't tested any other charge. The valence-band top is the perfect cell's highest level, moved by r²SCAN's step from its k-point to the true top, and the gap of 2.1 eV is HSE06's by our DFT code. These values leave out spin–orbit coupling, which narrows the ground state's gap by 0.28 eV.", "As the Fermi level rises through the gap, the defect's charge goes from +1 to 0. (+1/0) lies 1.46 eV above the valence-band top and 0.66 eV below the conduction-band bottom. No negative state was found to be stable in the gap.", "Counting from the valence-band top, the study from r²SCAN+rVV10's energies, in the same gap, has (+1/0) at 1.59 eV.", "At a charge of +1, it has 2 Pa at 2.73 Å, where S had 2 Pa at 2.62 Å. At a charge of 0, with one unpaired electron and 91% of the atoms' spin on one Pa, it has 2 Pa at 2.71 to 2.74 Å, where S had 2 Pa at 2.62 Å.", "Much of the conduction-band bottom lies on Pa, whose 5f levels r²SCAN+rVV10 misplaces, so the defect's levels are less sure than usual. At a charge of −1 the extra electrons spread widely from each of the search's usual starting structures that settled in PBEsol, whose conduction band lies too low. A DX centre isn't ruled out."], "on_the_method": {"known_error": "Twenty donors' levels were 0.13 eV from measured ones on average, but the eight deeper than 0.1 eV were 0.3 off and the worst 1.2."}}, "run_times": {"this_property": ["Our DFT code, r²SCAN single point, 2 runs (5 atoms): 4 s (54 k-points) and 6 s (256 k-points) on 4 vCPUs (AMD EPYC).", "Our DFT code, r²SCAN single point with band energies, 3 runs (5 atoms): from 4 s (54 k-points, bands at 9 k-points) to 6 s (128 k-points, bands at 4 k-points) on 4 vCPUs, summing to 16 s.", "Our DFT code, HSE06 single point (5 atoms, 54 k-points): 8 s on 16 vCPUs (Intel Xeon).", "Our DFT code, r²SCAN DFPT Γ-point phonons, permittivity and Born charges with their ground state (5 atoms, 5×5×5 k-mesh, 6×6×6 k-mesh for the field's response in a reduced basis, 10×10×10 k-mesh for the sum of the electric susceptibility): 2.3 min on 4 vCPUs (Intel Xeon).", "pydefect, finite-size charge corrections, 15 runs: 1 to 4 s each on 4 vCPUs (AMD EPYC), summing to 35 s.", "Its runs, timed or not, include those on the perfect crystal, and the semilocal search for the defect's structures."]}}